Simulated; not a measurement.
{"formula": "SrAu2GeSe4", "space_group": "I222", "property": "Bader charges", "method": {"name": "r²SCAN+rVV10, with Bader's analysis of the density", "program": "our DFT code", "known_error": "In our tests on over 100 crystals, our DFT code's and VASP's mean charges of an element differed by 0.01 e in the median, and by about 0.3 e at most, in perchlorates, where our DFT code's match a calculation with all the electrons."}, "notes": ["A Bader charge is not an oxidation state: in a salt it's usually smaller, and in an alloy it also counts how the atoms share the space.", "Our own script averages the atoms' charges, and gives any maximum of the density on a bond between two like atoms of a non-metal or metalloid to those atoms.", "The values leave out spin–orbit coupling."], "caution": "The crystal's structure or ground state is in some doubt; see the notes after the results.", "values": {"mean_charges_e": {"Sr": 1.58, "Au": -0.04, "Ge": 0.99, "Se": -0.62}, "mean_basin_volumes_Å3": {"Sr": 21.2, "Au": 27.1, "Ge": 15.3, "Se": 30.2}}, "structure": {"cell": {"a": 6.666, "b": 7.751, "c": 8.175}, "sites": [["Sr", "2a", 0, 0, 0], ["Au", "4h", 0.5, 0.3103, 0], ["Ge", "2d", 0, 0.5, 0], ["Se", "8k", 0.2009, 0.3219, 0.1726]], "relaxed_in": "r²SCAN+rVV10", "starting_structure": "a calculated one, made by putting other elements into a structure from the Materials Project or the Crystallography Open Database and relaxing it with the learned potential PET-OMat"}, "ground_state": {"method": "r²SCAN+rVV10", "program": "our DFT code", "energy_above_hull_meV_per_atom": 33, "magnetic_order": "none"}, "notes_on_the_results": {"notes": ["The remaining notes are on the crystal's structure and ground state.", "At its size, the gap in r²SCAN+rVV10 is typically 20 to 40% too narrow, by our tests, and can be under half the real one."]}, "run_times": {"this_property": ["Our DFT code, r²SCAN+rVV10 single point with Bader charges (8 atoms, 192 k-points): 29 s on 4 vCPUs (AMD EPYC)."]}}